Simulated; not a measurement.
{"formula": "Ba2BiInSe5", "space_group": "Cmc2_1", "property": "point defect", "of": {"defect": "Se vacancy", "site": ["Se", "4a", 0, 0.4957, 0.914]}, "method": {"name": "DD-RSH-CAM supercell at one k-point, with the atoms held where r²SCAN+rVV10 left them after a search in PBEsol, and corrected for its size", "program": "VASP 6.6.1, with our DFT code for the band gap and the permittivities, and pydefect 0.10.1 for the correction", "known_error": "Seven anion vacancies' levels were 0.2 eV from measured ones on average."}, "notes": ["Only the nearest neighbours are listed, so longer bonds may be left out."], "caution": "Some of these results are doubtful; see the notes after them.", "values": {"host_band_gap_eV": 2.03, "stable_charges": [2, 0], "further_charges_may_be_stable": true, "transition_levels": [{"charges": "+2/0", "above_valence_band_eV": 1.21, "below_conduction_band_eV": 0.83}]}, "structure": {"cell": {"a": 4.325, "b": 19.093, "c": 13.23}, "sites": [["Ba", "4a", 0, 0.1134, 0], ["Ba", "4a", 0, 0.129, 0.3735], ["Bi", "4a", 0, 0.2163, 0.6632], ["In", "4a", 0, 0.442, 0.2438], ["Se", "4a", 0, 0.045, 0.6322], ["Se", "4a", 0, 0.2847, 0.0177], ["Se", "4a", 0, 0.3125, 0.32], ["Se", "4a", 0, 0.3585, 0.6843], ["Se", "4a", 0, 0.4957, 0.914]], "relaxed_in": "r²SCAN+rVV10", "starting_structure": "a measured one from the Crystallography Open Database"}, "ground_state": {"method": "r²SCAN+rVV10", "program": "our DFT code", "energy_above_hull_meV_per_atom": 0, "magnetic_order": "none"}, "notes_on_the_results": {"notes": ["Charges from +2 to 0 were calculated, in a supercell of 54 atoms whose images lie 11.5 Å apart. There, at one mean-value k-point, away from Γ, VASP relaxed eight defect structures with PBEsol, and then, with r²SCAN+rVV10, the best at each charge that the defect held. A relaxation stops, often at its first step in the second functional, once it is predicted to gain under 4 meV more in the first or 8 meV in the second, and that gain is counted. One that runs out of steps may have up to 50 meV left. The size correction (after Kumagai and Oba) uses a static permittivity of 16 to 37 by axis. Of three sites it is on the one that is lowest at a charge of +2, by 0.17 and 0.75 eV in PBEsol. Its other charges were started only there, and on another site its levels may differ. Of the five sites that Se has, only three were calculated.", "VASP then ran DD-RSH-CAM on three of the defect's structures and on the perfect cell, with the atoms held. Those are the states that were stable in r²SCAN or might become so, and the hybrid hasn't tested any other charge. The valence-band top is the perfect cell's highest level, moved by r²SCAN's step from its k-point to the true top, and the gap of 2.0 eV is DD-RSH-CAM's by our DFT code. These values leave out spin–orbit coupling, which narrows the ground state's gap by 0.10 eV. DD-RSH-CAM's share of exact exchange falls from 100% at short range to 14% at long range, which is the inverse of the crystal's electronic permittivity, and is half way between at 0.4 Å.", "As the Fermi level rises through the gap, the defect's charge goes from +2 to 0. (+2/0) lies 1.21 eV above the valence-band top and 0.83 eV below the conduction-band bottom. It takes more than one electron at once (negative U), and there the charge +1 lies 0.32 eV higher. No negative state was found to be stable in the gap.", "Counting from the valence-band top, the study from r²SCAN+rVV10's energies, in HSE06's gap of 1.8 eV, has (+2/0) at 0.83 eV. That puts (+2/0) 0.95 eV below HSE06's conduction-band bottom.", "At a charge of +2, one In atom nearby moves 1.1 Å away from the site, and then has 4 Se at 2.57 to 2.82 Å. At a charge of 0, its nearest In (at first 2.55 Å away) moves about 0.65 Å inwards.", "No run was made at a negative charge, since the search stops where PBEsol shows no level of the defect's own for more electrons, so such a state isn't ruled out.", "The remaining notes are on the crystal's structure and ground state.", "Spin–orbit coupling narrows the gap in r²SCAN+rVV10 little, if at all. In our tests on such compounds of Pb, Bi or Po, that gap was typically 20 to 30% narrower than HSE06's, which may itself be too wide."]}, "run_times": {"this_property": ["Our DFT code, r²SCAN DFPT permittivity and Born charges with their ground state (18 atoms, 40 k-points, further k-points of its own for the field's response): 96 s on 16 vCPUs (AMD EPYC).", "Our DFT code, RPA@r²SCAN dielectric matrix at one q-point with its ground state (18 atoms, 3 k-points, 2,279 empty bands, 100 eV screening cutoff): 3.8 min on 16 vCPUs (AMD EPYC).", "Our DFT code, DD-RSH-CAM single point (18 atoms, 24 k-points): 1.9 min on 32 vCPUs (AMD EPYC).", "Our DFT code, DD-RSH-CAM's screened stand-in single point with band energies (18 atoms, 24 k-points, bands at 1 k-point): 3.4 min on 32 vCPUs (AMD EPYC).", "Our DFT code, r²SCAN single point, 2 runs (18 atoms): 53 s (20 k-points) and 2.5 min (80 k-points) on 4 vCPUs (Intel Xeon).", "Our DFT code, r²SCAN single point with band energies (18 atoms, 20 k-points, bands at 48 k-points): 37 s on 16 vCPUs (AMD EPYC).", "Our DFT code, r²SCAN single point with band energies, 3 runs (18 atoms): from 70 s (20 k-points, bands at 6 k-points) to 82 s (60 k-points, bands at 4 k-points) on 4 vCPUs (Intel Xeon), summing to 3.9 min.", "Our DFT code, HSE06 single point with band energies (18 atoms, 24 k-points, bands at 1 k-point): 3.5 min on 32 vCPUs (AMD EPYC).", "Our DFT code, r²SCAN DFPT Γ-point phonons, permittivity and Born charges with their ground state (18 atoms, 40 k-points, further k-points of its own for the field's response): 18 min on 4 vCPUs (Intel Xeon 6975P-C).", "pydefect, finite-size charge corrections, 10 runs: 2 to 4 s each on 4 vCPUs, summing to 23 s.", "Its runs, timed or not, include those on the perfect crystal, and the semilocal search for the defect's structures."]}}